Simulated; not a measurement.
{"formula": "Pd5PtCu2", "space_group": "Pbam", "property": "electric field gradients and quadrupole couplings", "method": {"name": "r²SCAN", "program": "dft", "known_error": "In our tests on 74 crystals, 83 quadrupole couplings of various elements lay typically 10% from the measured ones, and within 25% four times in five, though small ones can be far off."}, "notes": ["Spin–orbit coupling is left out, which can move the gradients at and beside Pt. In our tests it moved some heavy elements' by next to nothing, and Bi's in Bi₂Se₃ by over half."], "caution": "Some of these results are doubtful; see the notes after them.", "values": {"sites": null}, "structure": {"cell": {"a": 5.429, "b": 10.849, "c": 3.848}, "sites": [["Pd", "2a", 0, 0, 0], ["Pd", "4g", 0.0048, 0.2503, 0], ["Pd", "4h", 0.2471, 0.6247, 0.5], ["Pt", "2c", 0, 0.5, 0], ["Cu", "4h", 0.2482, 0.8753, 0.5]], "relaxed_in": "r²SCAN", "starting_structure": "a calculated one from the Alexandria database"}, "ground_state": {"method": "r²SCAN", "program": "dft", "energy_above_hull_meV_per_atom": 2, "magnetic_order": "none"}, "notes_on_the_results": {"notes": ["The gradients are for atoms at rest. Vzz is the tensor's principal value of largest size, in 10²¹ V/m², and η its asymmetry. A site's number counts its element's sites in the structure's order. None is given as a value, since a gradient at Pt didn't settle.", "The gradient at Pt didn't settle, since its Vzz of about −0.96 changes by 0.62 on a coarser mesh of k-points.", "Vzz at other sites: Pd1 −1.41, Pd2 +1.17, Pd3 −1.34, Cu +0.09 (with η = 0.83, so of unsure sign). Vzz at Cu is unsure, since it changes much with the k-points.", "At another element's site that isn't called unsure, a coarser mesh of k-points may change the gradient by up to a quarter, or by 0.04 × 10²¹ V/m² where it is small."]}, "run_times": {"this_property": ["r²SCAN single point with electric field gradients, 2 runs (16 atoms, 800 eV cutoff): 38 s (420 k-points) and 88 s (840 k-points) on 16 vCPUs (AMD EPYC)."]}}